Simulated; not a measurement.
{"formula": "CoCr2Se4", "space_group": "Fd-3m", "property": "effective masses", "method": {"name": "r²SCAN without spin–orbit coupling or phonons, as the bare bands' conductivity masses, averaged over each edge's carriers at 300 K", "program": "The DFT code and BoltzTraP2 26.3.1", "known_error": "We have no test on magnets, whose masses depend strongly on the functional."}, "notes": ["The distance to the next band is the least at one k-point, among the states within 0.1 eV of the edge.", "A density-of-states mass is that of one band with both spins which would hold as many carriers.", "Spin–orbit coupling splits a degenerate valence top, and in our tests on nine cubic crystals made the holes' density-of-states mass 1.8 times lighter.", "The moments are held in their order, which a real crystal may have lost at 300 K. Another order, even of nearly the same energy, can halve or double a heavy mass.", "The remaining notes are on the crystal's structure and ground state.", "r²SCAN's large moments can open a gap in a chalcogenide or pnictide of Fe, Co or Ni that is really a metal, as FeSe is, though a real gap may also be over twice as wide.", "r²SCAN can choose the wrong magnetic order, or give one to a crystal that really has none."], "caution": "Some of these results are doubtful; see the notes after them.", "structure": {"origin_choice": 2, "cell": {"a": 10.451}, "sites": [["Co", "8a", 0.125, 0.125, 0.125], ["Cr", "16d", 0.5, 0.5, 0.5], ["Se", "32e", 0.2581, 0.2581, 0.2581]], "relaxed_in": "r²SCAN", "starting_structure": "a calculated one from the Alexandria database"}, "values": {"electron_mass_mₑ": 2.0, "electron_density_of_states_mass_mₑ": 5.1, "effective_density_of_conduction_states_at_300_K_per_cm3": 2.9e+20, "conduction_bottom_at": "Γ", "distance_to_the_next_conduction_band_of_its_spin_eV": 0.0, "distance_to_the_conduction_bottom_of_the_other_spin_eV": 0.6, "hole_mass_mₑ": 0.55, "hole_density_of_states_mass_mₑ": 0.86, "effective_density_of_valence_states_at_300_K_per_cm3": 2e+19, "valence_top_at": "Γ", "distance_to_the_next_valence_band_of_its_spin_eV": 0.0, "distance_to_the_valence_top_of_the_other_spin_eV": 0.2}, "ground_state": {"method": "r²SCAN", "program": "dft", "energy_above_hull_meV_per_atom": 0, "magnetic_order": "ferrimagnetic"}, "notes_on_the_results": {"notes": ["Three bands of one spin meet at the conduction bottom, to within 5 meV.", "Three bands of one spin meet at the valence top, to within 5 meV.", "The gap of these bands, 0.33 eV, is well under HSE06's, 1.08, but HSE06 can overstate the gaps of such compounds, so either may be the nearer.", "The real crystal may be a metal, without these band edges."]}, "run_times": {"this_property": ["r²SCAN single point with band energies (14 atoms, 5×5×5 k-mesh, bands at 16 k-points, spin-polarised): 21 s on 4 vCPUs (AMD EPYC).", "r²SCAN single point with band energies, 5 runs (14 atoms, 5×5×5 k-mesh, spin-polarised): from 22 s (bands at 84 k-points) to 51 s (bands at 320 k-points) on 16 vCPUs (AMD EPYC), summing to 3.1 min.", "BoltzTraP2, band interpolation and Boltzmann transport (14 atoms, 11 bands, 569 irreducible k-points): 17 s on 4 vCPUs (AMD EPYC).", "Together these used 52 vCPU-minutes."]}}